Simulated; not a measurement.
{"formula": "Ba8Ag2In3", "space_group": "Cmmm", "property": "Bader charges", "method": {"name": "r²SCAN, with Bader's analysis of the density", "program": "our DFT code", "known_error": "In our tests on over 100 crystals, our DFT code's and VASP's mean charges of an element differed by 0.01 e in the median, and by about 0.3 e at most, in perchlorates, where our DFT code's match a calculation with all the electrons."}, "notes": ["Sites are numbered by element in the order of the structure's list, and are given only where an element's atoms differ by 0.05 e or more.", "A Bader charge is not an oxidation state: in a salt it's usually smaller, and in an alloy it also counts how the atoms share the space.", "Our own script averages the atoms' charges, and gives any maximum of the density on a bond between two like atoms of a non-metal or metalloid to those atoms.", "Electrons between the atoms, as in an electride, count as an atom's unless the density has a maximum there."], "caution": "The crystal's structure or ground state is in some doubt; see the notes after the results.", "values": {"mean_charges_e": {"Ba": 1.01, "Ag": -1.57, "In": -1.64}, "charges_of_unlike_sites_e": {"In1": -1.16, "In2": -1.88}, "mean_basin_volumes_Å3": {"Ba": 38.0, "Ag": 56.1, "In": 55.4}}, "structure": {"cell": {"a": 11.704, "b": 17.11, "c": 5.819}, "sites": [["Ba", "4i", 0, 0.1227, 0], ["Ba", "4i", 0, 0.372, 0], ["Ba", "8q", 0.2464, 0.3744, 0.5], ["Ag", "4j", 0, 0.2473, 0.5], ["In", "2c", 0.5, 0, 0.5], ["In", "4g", 0.2541, 0, 0]], "relaxed_in": "r²SCAN", "starting_structure": "a calculated one from the Alexandria database"}, "ground_state": {"method": "r²SCAN", "program": "our DFT code", "energy_above_hull_meV_per_atom": 77, "magnetic_order": "ferromagnetic", "kind_of_order_is_decided_in_this_method": false}, "notes_on_the_results": {"notes": ["The remaining notes are on the crystal's structure and ground state.", "DFT often gives a metal weak moments that the real one lacks, so this one's may not be real."]}, "run_times": {"this_property": ["Our DFT code, r²SCAN single point with Bader charges (13 atoms, 144 k-points, spin-polarised): 51 s on 16 vCPUs (AMD EPYC)."]}}